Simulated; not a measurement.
{"formula": "Ba3Bi2TeO9", "space_group": "P-3c1", "property": "infrared spectrum", "method": {"name": "r²SCAN, from the harmonic vibrations at Γ and the Born charges", "program": "dft", "known_error": "In our tests of r²SCAN on 200 measured infrared and Raman lines of 41 crystals, half of the frequencies were within 1.6% and nine in ten within 7%, soft ones worst, but no intensity was compared with a measurement."}, "notes": ["By symmetry, the optical modes are 6A1g + 14Eg, seen in Raman spectra alone; 8A2u + 15Eu, seen in infrared spectra alone; and 7A1u + 8A2g, seen in neither.", "Only a few kinds of bond are examined in naming a mode's motion, so it may also stretch others.", "The lines are at their harmonic, transverse frequencies. Stability away from Γ wasn't calculated. Intensities are areas, averaged over directions and for a mole of the formula as it's written. A relative one has the largest as 100, and is null where symmetry forbids the line. Brackets give the direction of the field that is absorbed. Only the main shares of the kinetic energy are given.", "The values leave out spin–orbit coupling.", "The remaining notes are on the crystal's structure and ground state.", "With spin–orbit coupling a gap in r²SCAN is usually too narrow, so it needn't be nearer the real one than the gap without."], "caution": "Some of these results are doubtful; see the notes after them.", "structure": {"cell": {"a": 6.212, "c": 14.819}, "sites": [["Ba", "2a", 0, 0, 0.25], ["Ba", "4d", "1/3", "2/3", 0.081], ["Bi", "4d", "1/3", "2/3", 0.3324], ["Te", "2b", 0, 0, 0], ["O", "6f", 0.4459, 0, 0.25], ["O", "12g", 0.0759, 0.2857, 0.9248]], "relaxed_in": "r²SCAN", "starting_structure": "a measured one from the Crystallography Open Database"}, "values": {"infrared_active_lines": 23, "strongest_line_cm-1": 422, "its_intensity_km_per_mol": 3781, "total_intensity_km_per_mol": 16434, "highest_polar_longitudinal_frequency_cm-1": 667, "lines": [{"frequency_cm-1": 9, "symmetry": "Eg", "relative_intensity": null, "raman_active": true, "kinetic_energy": "O 62%, Ba 26%"}, {"frequency_cm-1": 37, "symmetry": "Eg", "relative_intensity": null, "raman_active": true, "kinetic_energy": "Bi 40%, O 39%, Ba 21%"}, {"frequency_cm-1": 51, "symmetry": "Eg", "relative_intensity": null, "raman_active": true, "kinetic_energy": "O 50%, Ba 34%, Bi 15%"}, {"frequency_cm-1": 54, "symmetry": "Eu (⊥ c)", "relative_intensity": 0, "raman_active": false, "kinetic_energy": "O 42%, Ba 33%, Bi 17%"}, {"frequency_cm-1": 61, "symmetry": "Eu (⊥ c)", "relative_intensity": 0, "raman_active": false, "kinetic_energy": "Ba 64%, Te 16%"}, {"frequency_cm-1": 66, "symmetry": "A2u (∥ c)", "relative_intensity": 8, "raman_active": false, "kinetic_energy": "Ba 71%"}, {"frequency_cm-1": 67, "symmetry": "A1g", "relative_intensity": null, "raman_active": true, "kinetic_energy": "Ba 82%, Bi 17%"}, {"frequency_cm-1": 72, "symmetry": "A2g", "relative_intensity": null, "raman_active": false, "kinetic_energy": "Bi 54%, Ba 38%"}, {"frequency_cm-1": 78, "symmetry": "A1u", "relative_intensity": null, "raman_active": false, "kinetic_energy": "Ba 92%"}, {"frequency_cm-1": 82, "symmetry": "A2u (∥ c)", "relative_intensity": 11, "raman_active": false, "kinetic_energy": "Ba 67%, O 15%"}, {"frequency_cm-1": 83, "symmetry": "A2g", "relative_intensity": null, "raman_active": false, "kinetic_energy": "Ba 85%"}, {"frequency_cm-1": 91, "symmetry": "A2g", "relative_intensity": null, "raman_active": false, "kinetic_energy": "Ba 73%, Bi 22%"}, {"frequency_cm-1": 106, "symmetry": "Eu (⊥ c)", "relative_intensity": 10, "raman_active": false, "kinetic_energy": "Ba 75%"}, {"frequency_cm-1": 108, "symmetry": "Eg", "relative_intensity": null, "raman_active": true, "kinetic_energy": "Ba 70%, O 20%"}, {"frequency_cm-1": 111, "symmetry": "A2u (∥ c)", "relative_intensity": 8, "raman_active": false, "kinetic_energy": "Bi 43%, O 22%, Ba 21%"}, {"frequency_cm-1": 117, "symmetry": "Eg", "relative_intensity": null, "raman_active": true, "kinetic_energy": "Ba 50%, O 43%"}, {"frequency_cm-1": 118, "symmetry": "Eg", "relative_intensity": null, "raman_active": true, "kinetic_energy": "Ba 68%, O 31%"}, {"frequency_cm-1": 119, "symmetry": "Eu (⊥ c)", "relative_intensity": 3, "raman_active": false, "kinetic_energy": "O 39%, Bi 31%, Ba 29%"}, {"frequency_cm-1": 122, "symmetry": "A1u", "relative_intensity": null, "raman_active": false, "kinetic_energy": "Bi 48%, Te 33%, O 18%"}, {"frequency_cm-1": 126, "symmetry": "Eg", "relative_intensity": null, "raman_active": true, "kinetic_energy": "O 45%, Bi 35%, Ba 20%"}, {"frequency_cm-1": 129, "symmetry": "Eu (⊥ c)", "relative_intensity": 57, "raman_active": false, "kinetic_energy": "O 40%, Ba 24%, Te 23%"}, {"frequency_cm-1": 135, "symmetry": "Eu (⊥ c)", "relative_intensity": 0, "raman_active": false, "kinetic_energy": "O 35%, Ba 33%, Te 28%", "motion": "shifts TeO₆ groups"}, {"frequency_cm-1": 150, "symmetry": "Eu (⊥ c)", "relative_intensity": 0, "raman_active": false, "kinetic_energy": "Bi 75%, O 18%"}, {"frequency_cm-1": 151, "symmetry": "Eg", "relative_intensity": null, "raman_active": true, "kinetic_energy": "Bi 76%"}, {"frequency_cm-1": 158, "symmetry": "A1g", "relative_intensity": null, "raman_active": true, "kinetic_energy": "Bi 69%, Ba 17%"}, {"frequency_cm-1": 159, "symmetry": "A2g", "relative_intensity": null, "raman_active": false, "kinetic_energy": "O 99%", "motion": "turns TeO₆ groups"}, {"frequency_cm-1": 171, "symmetry": "A1u", "relative_intensity": null, "raman_active": false, "kinetic_energy": "O 33%, Bi 32%, Te 28%"}, {"frequency_cm-1": 177, "symmetry": "A1g", "relative_intensity": null, "raman_active": true, "kinetic_energy": "O 100%", "motion": "turns TeO₆ groups"}, {"frequency_cm-1": 201, "symmetry": "A1g", "relative_intensity": null, "raman_active": true, "kinetic_energy": "O 86%"}, {"frequency_cm-1": 202, "symmetry": "A1u", "relative_intensity": null, "raman_active": false, "kinetic_energy": "O 76%, Bi 18%"}, {"frequency_cm-1": 227, "symmetry": "Eu (⊥ c)", "relative_intensity": 6, "raman_active": false, "kinetic_energy": "O 95%", "motion": "bends TeO₆ groups"}, {"frequency_cm-1": 240, "symmetry": "A2u (∥ c)", "relative_intensity": 6, "raman_active": false, "kinetic_energy": "O 87%"}, {"frequency_cm-1": 244, "symmetry": "Eu (⊥ c)", "relative_intensity": 0, "raman_active": false, "kinetic_energy": "O 95%", "motion": "bends TeO₆ groups"}, {"frequency_cm-1": 260, "symmetry": "Eg", "relative_intensity": null, "raman_active": true, "kinetic_energy": "O 97%"}, {"frequency_cm-1": 272, "symmetry": "Eu (⊥ c)", "relative_intensity": 16, "raman_active": false, "kinetic_energy": "O 94%"}, {"frequency_cm-1": 278, "symmetry": "A2g", "relative_intensity": null, "raman_active": false, "kinetic_energy": "O 93%"}, {"frequency_cm-1": 291, "symmetry": "A2u (∥ c)", "relative_intensity": 13, "raman_active": false, "kinetic_energy": "O 96%", "motion": "bends TeO₆ groups"}, {"frequency_cm-1": 296, "symmetry": "A1u", "relative_intensity": null, "raman_active": false, "kinetic_energy": "O 99%", "motion": "bends TeO₆ groups"}, {"frequency_cm-1": 361, "symmetry": "Eu (⊥ c)", "relative_intensity": 81, "raman_active": false, "kinetic_energy": "O 61%, Te 38%", "motion": "bends TeO₆ groups"}, {"frequency_cm-1": 363, "symmetry": "Eu (⊥ c)", "relative_intensity": 3, "raman_active": false, "kinetic_energy": "O 64%, Te 36%", "motion": "bends TeO₆ groups"}, {"frequency_cm-1": 364, "symmetry": "A2u (∥ c)", "relative_intensity": 19, "raman_active": false, "kinetic_energy": "O 64%, Te 34%", "motion": "bends TeO₆ groups"}, {"frequency_cm-1": 367, "symmetry": "A2g", "relative_intensity": null, "raman_active": false, "kinetic_energy": "O 100%", "motion": "bends TeO₆ groups"}, {"frequency_cm-1": 379, "symmetry": "Eg", "relative_intensity": null, "raman_active": true, "kinetic_energy": "O 100%", "motion": "bends TeO₆ groups"}, {"frequency_cm-1": 380, "symmetry": "A1g", "relative_intensity": null, "raman_active": true, "kinetic_energy": "O 100%", "motion": "bends TeO₆ groups"}, {"frequency_cm-1": 381, "symmetry": "Eg", "relative_intensity": null, "raman_active": true, "kinetic_energy": "O 100%", "motion": "bends TeO₆ groups"}, {"frequency_cm-1": 396, "symmetry": "Eg", "relative_intensity": null, "raman_active": true, "kinetic_energy": "O 100%", "motion": "stretches Bi–O"}, {"frequency_cm-1": 407, "symmetry": "A1u", "relative_intensity": null, "raman_active": false, "kinetic_energy": "O 83%, Te 17%", "motion": "bends TeO₆ groups"}, {"frequency_cm-1": 422, "symmetry": "Eu (⊥ c)", "relative_intensity": 100, "raman_active": false, "kinetic_energy": "O 99%", "motion": "stretches Bi–O"}, {"frequency_cm-1": 490, "symmetry": "A2u (∥ c)", "relative_intensity": 61, "raman_active": false, "kinetic_energy": "O 95%", "motion": "stretches Bi–O"}, {"frequency_cm-1": 523, "symmetry": "Eg", "relative_intensity": null, "raman_active": true, "kinetic_energy": "O 100%", "motion": "stretches Te–O antisymmetrically"}, {"frequency_cm-1": 546, "symmetry": "Eg", "relative_intensity": null, "raman_active": true, "kinetic_energy": "O 99%", "motion": "stretches Te–O antisymmetrically"}, {"frequency_cm-1": 571, "symmetry": "Eu (⊥ c)", "relative_intensity": 3, "raman_active": false, "kinetic_energy": "O 91%", "motion": "stretches Te–O antisymmetrically"}, {"frequency_cm-1": 581, "symmetry": "Eu (⊥ c)", "relative_intensity": 26, "raman_active": false, "kinetic_energy": "O 92%", "motion": "stretches Te–O antisymmetrically"}, {"frequency_cm-1": 619, "symmetry": "A2g", "relative_intensity": null, "raman_active": false, "kinetic_energy": "O 97%", "motion": "stretches Bi–O"}, {"frequency_cm-1": 657, "symmetry": "A1u", "relative_intensity": null, "raman_active": false, "kinetic_energy": "O 86%", "motion": "stretches Te–O antisymmetrically"}, {"frequency_cm-1": 657, "symmetry": "A1g", "relative_intensity": null, "raman_active": true, "kinetic_energy": "O 100%", "motion": "stretches Te–O symmetrically"}, {"frequency_cm-1": 660, "symmetry": "A2u (∥ c)", "relative_intensity": 1, "raman_active": false, "kinetic_energy": "O 94%", "motion": "stretches Bi–O"}, {"frequency_cm-1": 664, "symmetry": "A2g", "relative_intensity": null, "raman_active": false, "kinetic_energy": "O 100%", "motion": "stretches Te–O symmetrically"}]}, "ground_state": {"method": "r²SCAN", "program": "dft", "energy_above_hull_meV_per_atom": 0, "magnetic_order": "none"}, "notes_on_the_results": {"notes": ["The second strongest line, at 361 cm⁻¹, is 81% as strong as the strongest, so a small error could make them change places.", "The Born charges, as means over directions and each element's atoms, are 2.74 for Ba, 4.85 for Bi, 6.05 for Te and −2.66 for O. A line's dipole needn't follow from the mean Born charges, since their principal values run from −5.29 to −1.43 for O.", "The lowest vibration at Γ, at 9 cm⁻¹, is too near zero to tell whether the crystal would distort.", "The remaining notes are on the crystal's structure and ground state.", "Without spin–orbit coupling, a wide gap in r²SCAN of an oxide of Bi is typically within about 10% of the measured edge of absorption."]}, "run_times": {"this_property": ["r²SCAN DFPT Γ-point phonons, permittivity and Born charges with their ground state (30 atoms, 36 k-points, further k-points of its own for the field's response): 94 s on 16 vCPUs (AMD EPYC)."]}}